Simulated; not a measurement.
{"formula": "Ba2BiTaO6", "space_group": "R-3", "property": "Seebeck coefficient against doping and temperature", "of": {"carriers": "holes"}, "method": {"name": "Boltzmann equation at a constant relaxation time, on r²SCAN's bands with spin–orbit coupling", "program": "The DFT code and BoltzTraP2 26.3.1", "known_error": "In our only tests with gaps over 1 eV in r²SCAN, on three oxides and TiCoSb, whose gaps reach 2.2 eV, it fell short of all 14 measured coefficients, typically by a third."}, "notes": ["BoltzTraP2 interpolated the bands from 245 k-points that symmetry leaves distinct, and misses further points near the edges by about 1 meV.", "Each mass is that of one parabolic band with as many holes and the same conductivity or Seebeck coefficient.", "The values without an axis are for grains of all orientations side by side.", "While one sign of carrier conducts, the coefficient depends on how the relaxation time changes with energy, and not on its length. The second set of values has scattering in proportion to the density of states, which in doped crystals missed measurements by more, nearly always falling short, and sometimes had the wrong sign.", "The highest power factor is sought among the dopings of 10¹⁷ to 10²¹ per cm³ that give the coefficient the carriers' own sign, and leave the Fermi level within 0.5 eV of the gap.", "Doping only moves the Fermi level in the static crystal's bands, which is crude at 10²¹ per cm³. Phonon drag and polarons are left out, and whether the crystal can be so doped or so heated isn't calculated.", "The remaining notes are on the crystal's structure and ground state.", "With spin–orbit coupling a gap in r²SCAN is usually too narrow, so it needn't be nearer the real one than the gap without."], "values": {"net_doping_per_cm3": [1e+18, 1e+19, 1e+20, 1e+21], "seebeck_coefficient_microvolt_per_K": {"300 K": [491, 298, 130, 42], "600 K": [597, 400, 214, 82], "900 K": [661, 463, 271, 114]}, "seebeck_coefficient_with_scattering_by_density_of_states_microvolt_per_K": {"300 K": [386, 206, 80, 2], "600 K": [512, 318, 143, 19], "900 K": [578, 380, 192, 45]}, "seebeck_coefficient_by_axis_microvolt_per_K": {"a": {"300 K": [486, 294, 129, 42], "600 K": [594, 398, 212, 82], "900 K": [659, 462, 270, 113]}, "c": {"300 K": [504, 310, 134, 43], "600 K": [603, 406, 217, 84], "900 K": [665, 468, 275, 116]}}, "conductivity_over_relaxation_time_1e18_per_ohm_m_s": {"300 K": [0.065, 0.65, 6.1, 45], "600 K": [0.058, 0.58, 5.6, 43], "900 K": [0.051, 0.51, 4.9, 40]}, "conductivity_over_relaxation_time_by_axis_1e18_per_ohm_m_s": {"a": {"300 K": [0.071, 0.7, 6.4, 46], "600 K": [0.061, 0.61, 5.8, 44], "900 K": [0.053, 0.53, 5.1, 41]}, "c": {"300 K": [0.055, 0.55, 5.6, 42], "600 K": [0.052, 0.52, 5.1, 40], "900 K": [0.047, 0.47, 4.6, 37]}}, "fermi_level_below_the_valence_band_top_eV": {"300 K": [-0.07, -0.01, 0.08, 0.29], "600 K": [-0.21, -0.09, 0.04, 0.27], "900 K": [-0.39, -0.21, -0.02, 0.24]}, "conductivity_mass_in_electron_masses": {"300 K": [0.43, 0.43, 0.46, 0.63], "600 K": [0.48, 0.49, 0.51, 0.66], "900 K": [0.55, 0.55, 0.57, 0.71]}, "seebeck_mass_in_electron_masses": {"300 K": [0.98, 1.0, 1.1, 1.4], "600 K": [1.1, 1.1, 1.2, 1.4], "900 K": [1.2, 1.2, 1.2, 1.4]}, "highest_power_factor_over_relaxation_time_1e10_W_per_m_K2_s": {"300 K": 10, "600 K": 30, "900 K": 53}, "doping_at_that_power_factor_per_cm3": {"300 K": 1e+20, "600 K": 4e+20, "900 K": 6e+20}, "seebeck_coefficient_at_that_power_factor_microvolt_per_K": {"300 K": 126, "600 K": 121, "900 K": 140}, "gap_of_these_bands_eV": 2.32}, "structure": {"cell": {"a": 6.094, "c": 14.717}, "sites": [["Ba", "6c", 0, 0, 0.2511], ["Bi", "3a", 0, 0, 0], ["Ta", "3b", 0, 0, 0.5], ["O", "18f", 0.03, 0.4618, 0.2445]], "relaxed_in": "r²SCAN", "starting_structure": "a calculated one from the Materials Project"}, "ground_state": {"method": "r²SCAN", "program": "dft", "energy_above_hull_meV_per_atom": 10, "magnetic_order": "none"}, "notes_on_the_results": {"notes": ["The bands have a gap of 2.32 eV, against a gap of 2.91 eV without spin–orbit coupling.", "Within 0.3 eV of their top, the valence bands have maxima at the zone-boundary point k = (0, 0, 1.5) (one valley) and at the zone-boundary point k = (0.5, 0, 0.5) (3 valleys, 0.03 eV lower). Here k is in the reciprocal axes of the conventional cell. Valleys with a barrier of under 15 meV between them count as one.", "The remaining notes are on the crystal's structure and ground state.", "Without spin–orbit coupling, a wide gap in r²SCAN of an oxide of Bi is typically within about 10% of the measured edge of absorption."]}, "run_times": {"this_property": ["r²SCAN+SOC single point with band energies, 3 runs (10 atoms, 4×4×4 k-mesh): from 10 s (bands at 40 k-points) to 19 s (bands at 120 k-points) on 16 vCPUs, summing to 48 s.", "BoltzTraP2, band interpolation and Boltzmann transport (10 atoms, 3 bands, 245 irreducible k-points): 4 s on 4 vCPUs (AMD EPYC).", "BoltzTraP2, band interpolation and search for valleys (10 atoms, 3 bands, 245 irreducible k-points): 3 s on 4 vCPUs (AMD EPYC).", "Together these used 13 vCPU-minutes."]}}